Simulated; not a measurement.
{"case": "As in place of Si at the interface of SiO₂ on Si(001), graded model", "method": "The results below are calculated by density functional theory, and not measured. Each follows the name of its functional. The learned potential PET-MAD relaxed 280 starting structures. From its lowest, undistorted sites and displacements of the best, r²SCAN in our DFT code (PAW, 500 eV, Gaussian smearing of 0.1 eV) relaxed 31 to 0.02 eV/Å on a shifted 3×3 k-mesh, and gave the listed sites' values on 6×6. The slab has a dipole correction. Its two ends are held, at the distance that PET-MAD's relaxation or else the clean cell gave, unless r²SCAN's stress across it was over 0.3 GPa and so reset that. HSE06, also in our DFT code, ran on the whole cell at r²SCAN's structures. Its value is its difference from r²SCAN on 3×3, added to r²SCAN's. Taking that on 2×2 instead moves the energies and shifts that are given by up to 0.03 eV. For 1 of HSE06's sites our DFT code warned that a state with a gap or unpaired electrons might lie lower, which wasn't pursued. For the lower density, only each region's lowest site, and any undistorted rival of a distorted one, were relaxed again by r²SCAN in a wider cell, with spin where they had it and values on 3×3. The meshes leave a change of under about 0.03 eV between the densities unresolved. A site has spin only where a moment is given, but HSE06 also allows it on the others that have no wide gap. Nothing has spin–orbit coupling.", "check_against_measurements": "This method failed its check against measurements: at Si/SiO₂, r²SCAN missed six segregation energies from silicon's interior by 0.46 eV (root mean square), binding all five donors and acceptors 0.4 to 0.5 eV too weakly, and HSE06 did no better. Four energies that involve the oxide's interior put the dopant 2.5 to 4.6 eV too high there, and five potential steps missed measured changes in the band offset, mostly at unknown densities of dopant, by 1.06 eV, against 0.64 eV for guessing no change. No measurement tested the offsets themselves, which site is lowest, or any interface but SiO₂ on Si and on SiC.", "numerical_checks": "In 13 cases at insulators, r²SCAN single points in VASP came within 0.06 eV of our DFT code's for one segregation energy each and any shift, and a finer k-mesh moved those by up to 0.03 eV. A longer search found one lower site for that energy, of N by 0.18 eV, and a form of Se in Si that only a dense sheet can take.", "limits": "This is one ordered interface at 0 K, with one dopant atom in each cell. It has no steps, dislocations, vacancies, clusters or second phases, which can dominate a real sample, and nothing tests whether so much of the dopant would dissolve.", "interface": "Calculated figures here are r²SCAN's, unless another method is named. The slab has 30 Å of Si(001), at r²SCAN's lattice constant (a = 5.444 Å), under 15 Å of SiO₂. The oxide is one small network of SiO₄ tetrahedra, of about 2.1 g/cm³ on average, which stands in for the glass but repeats with the cell. The middle of its widest cage is about 3.1 Å from the nearest atom. No bond dangles, and hydrogen closes both outer faces. The cell has four Si atoms that bond both to O and to the semiconductor, with which they are counted. They lie over 2.4 Å of height, and of them one has one O neighbour, two have two O neighbours and one has three O neighbours. One O atom bridges two of them. It is from 256 networks that were annealed by switching bonds under a model of springs. Of the denser ones with this bonding, the learned potential PET-MAD picked and annealed four of low energy, and r²SCAN's energies chose among those. A real interface has many local structures, and this is only one. It was relaxed in r²SCAN with its top free, and its outer atoms at both ends are held from then on. Two dozen coolings of 3 ps with PET-MAD, which began at 700 to 1900 K, all returned to it.", "definitions": "The segregation energy is that of the cell with As on the lowest site found at the interface, less that with it on the lowest found in one side's interior, both in place of Si. It is negative where the dopant prefers the interface, which reaches from about 4.2 Å under the boundary to 3.5 Å over it. The boundary is the height at which Si, below, meets SiO₂. The energies in sites count from that lowest site at the interface. Every cell is neutral and has one dopant, so in an interior too the dopants form a sheet. Its carriers can pass to the other side, 1 to 2 nm away, so that reference isn't a bulk crystal's at a set Fermi level. The shift, or potential step, is the rise that the dopant gives to the bands of SiO₂ against those of Si, from the electrostatic potential at each side's deep atoms. As was also tried in place of O or as an interstitial, with DFT only where the potential put that near the lowest. Sites that replace different atoms are compared at the chemical potentials that the crystals Si and SiO₂ set, which is the oxygen-poor limit, with silica or germania in the quartz form.", "warnings": ["Some of these results are doubtful; see the notes after them."], "dopant_density_in_1e14_per_cm2": 1.69, "segregation_energy_eV": {"from the interior of Si": {"r2SCAN": -0.01, "HSE06": 0.0}, "from the interior of SiO₂": {"r2SCAN": null, "HSE06": null}}, "potential_step_eV": {"r2SCAN": -0.73, "HSE06": -0.74}, "lowest_site_at_the_interface": {"relaxed_in": "r2SCAN", "place": "the second atomic layer of Si", "sort": "in place of Si", "height_over_the_boundary_A": -2.5, "neighbours": "4 Si at 2.39 to 2.46 Å", "replaces_atom": 6}, "partition_energy_eV": {"inside SiO₂ less inside Si": {"r2SCAN": null, "HSE06": null}}, "at_a_lower_density_in_r2SCAN": {"dopant_density_in_1e14_per_cm2": 0.84, "segregation_energy_eV": {"from the interior of Si": -0.13, "from the interior of SiO₂": null}, "potential_step_eV": -0.45, "neighbours_at_the_interface": "4 Si at 2.39 to 2.44 Å"}, "sites": [{"relaxed_in": "r2SCAN", "place": "the interior of Si", "sort": "in place of Si", "height_over_the_boundary_A": -14.7, "neighbours": "4 Si at 2.44 Å", "replaces_atom": 41, "counts_as_the_interface": false, "energy_eV": {"r2SCAN": 0.01, "HSE06": 0.0}}, {"relaxed_in": "r2SCAN", "place": "the sixth atomic layer of Si", "sort": "in place of Si", "height_over_the_boundary_A": -7.9, "neighbours": "4 Si at 2.44 to 2.46 Å", "replaces_atom": 24, "counts_as_the_interface": false, "energy_eV": {"r2SCAN": 0.06}, "raises_the_upper_ends_levels_against_the_lowers_by_eV": {"r2SCAN": -0.26}}, {"relaxed_in": "r2SCAN", "place": "the third atomic layer of Si", "sort": "in place of Si", "height_over_the_boundary_A": -4.0, "neighbours": "4 Si at 2.41 to 2.43 Å", "replaces_atom": 9, "counts_as_the_interface": true, "energy_eV": {"r2SCAN": 0.09}, "potential_step_eV": {"r2SCAN": -0.46}}, {"relaxed_in": "r2SCAN", "place": "the second atomic layer of Si", "sort": "in place of Si", "height_over_the_boundary_A": -2.5, "neighbours": "4 Si at 2.39 to 2.46 Å", "replaces_atom": 6, "counts_as_the_interface": true, "energy_eV": {"r2SCAN": 0.0, "HSE06": 0.0}, "potential_step_eV": {"r2SCAN": -0.73, "HSE06": -0.74}}, {"relaxed_in": "r2SCAN", "place": "the second atomic layer of Si", "sort": "in place of Si", "height_over_the_boundary_A": -2.5, "neighbours": "4 Si at 2.37 to 2.52 Å", "replaces_atom": 7, "counts_as_the_interface": true, "energy_eV": {"r2SCAN": 0.06}, "potential_step_eV": {"r2SCAN": -0.55}}, {"relaxed_in": "r2SCAN", "place": "the second atomic layer of Si", "sort": "in place of Si", "height_over_the_boundary_A": -2.5, "neighbours": "4 Si at 2.42 to 2.46 Å", "replaces_atom": 8, "counts_as_the_interface": true, "energy_eV": {"r2SCAN": 0.02, "HSE06": 0.02}, "potential_step_eV": {"r2SCAN": -0.67, "HSE06": -0.68}}, {"relaxed_in": "r2SCAN", "place": "the first atomic layer of Si", "sort": "in place of Si", "height_over_the_boundary_A": -1.2, "neighbours": "1 O at 1.83 Å and 3 Si at 2.45 to 2.49 Å", "replaces_atom": 100, "counts_as_the_interface": true, "energy_eV": {"r2SCAN": 1.71}, "potential_step_eV": {"r2SCAN": -0.36}}, {"relaxed_in": "r2SCAN", "place": "the interior of SiO₂", "sort": "in place of Si", "height_over_the_boundary_A": 6.2, "neighbours": "4 O at 1.74 to 1.89 Å", "replaces_atom": 3, "largest_move_of_another_atom_A": 0.9, "moment_muB": {"r2SCAN": 1.0}, "counts_as_the_interface": false, "energy_eV": {"r2SCAN": 6.47, "HSE06": 6.33}}, {"relaxed_in": "r2SCAN", "place": "the interior of SiO₂", "sort": "in place of O", "height_over_the_boundary_A": 6.5, "neighbours": "2 Si at 2.30 to 2.33 Å", "replaces_atom": 129, "moved_off_that_site_A": 1.1, "largest_move_of_another_atom_A": 0.6, "moment_muB": {"r2SCAN": 1.0}, "counts_as_the_interface": false, "energy_eV": {"r2SCAN": 1.07}}, {"relaxed_in": "r2SCAN", "place": "the interior of SiO₂", "sort": "in place of Si", "height_over_the_boundary_A": 7.4, "neighbours": "4 O at 1.73 to 1.86 Å", "replaces_atom": 111, "moment_muB": {"r2SCAN": 1.0}, "counts_as_the_interface": false, "energy_eV": {"r2SCAN": 6.52}, "raises_the_upper_ends_levels_against_the_lowers_by_eV": {"r2SCAN": 0.11}}, {"relaxed_in": "r2SCAN", "place": "the interior of SiO₂", "sort": "in place of O", "height_over_the_boundary_A": 8.6, "neighbours": "2 Si at 2.31 to 2.33 Å", "replaces_atom": 128, "moved_off_that_site_A": 1.1, "moment_muB": {"r2SCAN": 1.0}, "counts_as_the_interface": false, "energy_eV": {"r2SCAN": 1.17}}], "change_in_an_electrons_potential_energy": {"about": "In r²SCAN, with the dopant on that lowest site: the median over the other atoms in slices of 4 Å, against the deep atoms of Si.", "height_over_the_boundary_A": [-29, -26, -22, -17, -13, -10, -7, -2, 2, 6, 10, 14], "eV": [0.01, 0.01, 0.0, -0.02, -0.07, -0.15, -0.31, -0.65, -0.71, -0.72, -0.73, -0.73]}, "why_null": ["For r²SCAN's segregation energy from SiO₂, HSE06's segregation energy from SiO₂, r²SCAN's partition energy, HSE06's partition energy and the lower density's energy from SiO₂: such values for the interior of SiO₂ missed measurements by 2.5 eV or more, so the calculated energies in the oxide are given only in sites."], "structures": {"about": "Cartesian positions in Å, both relaxed in r²SCAN. The doped one has the lowest site at the interface, and began from PET-MAD's relaxed structure. Atoms count from 1.", "cell": [[7.6995, 0.0, 0.0], [0.0, 7.6995, 0.0], [0.0, 0.0, 59.8779]], "boundary_z": 37.13, "held_atoms": [81, 82, 83, 84, 85, 86, 87, 88, 89, 90, 91, 92, 93, 94, 95, 96, 101, 103, 118, 119, 120, 121, 125, 127, 134, 141, 150, 156, 159], "clean": ["Si 2.568 6.388 47.371", "Si 4.030 1.431 51.737", "Si 6.597 5.967 43.542", "Si 6.561 5.600 51.780", "Si 5.787 2.005 34.659", "Si 5.857 5.680 34.618", "Si 1.823 2.038 34.635", "Si 1.973 5.717 34.680", "Si 5.777 3.834 33.173", "Si 5.808 0.004 33.382", "Si 1.896 0.014 33.392", "Si 1.933 3.883 33.189", "Si 3.851 3.862 31.847", "Si 3.850 0.024 32.026", "Si 0.005 7.698 31.972", "Si 0.009 3.863 31.849", "Si 3.856 1.898 30.569", "Si 3.845 5.834 30.579", "Si 0.018 1.902 30.561", "Si 7.693 5.812 30.549", "Si 5.783 1.913 29.209", "Si 5.764 5.813 29.202", "Si 1.937 1.907 29.198", "Si 1.928 5.809 29.204", "Si 5.772 3.861 27.868", "Si 5.777 0.014 27.820", "Si 1.929 0.007 27.816", "Si 1.933 3.859 27.865", "Si 3.853 3.858 26.494", "Si 3.854 0.010 26.463", "Si 0.002 0.010 26.465", "Si 0.002 3.861 26.503", "Si 3.851 1.941 25.117", "Si 3.854 5.776 25.119", "Si 0.001 1.944 25.123", "Si 0.002 5.775 25.122", "Si 5.777 1.939 23.759", "Si 5.778 5.777 23.758", "Si 1.925 1.939 23.759", "Si 1.927 5.778 23.760", "Si 5.777 3.857 22.392", "Si 5.778 0.008 22.403", "Si 1.926 0.008 22.404", "Si 1.927 3.858 22.393", "Si 3.852 3.857 21.034", "Si 3.852 0.007 21.042", "Si 0.002 0.007 21.040", "Si 0.002 3.857 21.033", "Si 3.852 1.929 19.677", "Si 3.851 5.783 19.677", "Si 0.002 1.930 19.676", "Si 0.002 5.783 19.676", "Si 5.776 1.929 18.315", "Si 5.776 5.781 18.315", "Si 1.927 1.929 18.315", "Si 1.927 5.781 18.315", "Si 5.776 3.855 16.956", "Si 5.776 0.005 16.953", "Si 1.927 0.005 16.953", "Si 1.927 3.855 16.956", "Si 3.851 3.854 15.594", "Si 3.851 0.004 15.593", "Si 0.001 0.004 15.593", "Si 0.001 3.854 15.595", "Si 3.851 1.929 14.233", "Si 3.851 5.778 14.233", "Si 0.001 1.929 14.233", "Si 0.001 5.778 14.233", "Si 5.776 1.928 12.872", "Si 5.776 5.777 12.872", "Si 1.926 1.928 12.872", "Si 1.926 5.777 12.872", "Si 5.775 3.852 11.512", "Si 5.775 0.002 11.512", "Si 1.926 0.002 11.512", "Si 1.926 3.852 11.512", "Si 3.850 3.850 10.153", "Si 3.850 0.000 10.153", "Si 0.001 0.000 10.153", "Si 0.001 3.850 10.153", "Si 3.850 1.925 8.796", "Si 3.850 5.775 8.796", "Si 0.000 1.925 8.796", "Si 0.000 5.775 8.796", "Si 5.775 1.925 7.435", "Si 5.775 5.775 7.435", "Si 1.925 1.925 7.435", "Si 1.925 5.775 7.435", "H 5.775 0.771 6.500", "H 5.775 3.079 6.500", "H 5.775 6.929 6.500", "H 5.775 4.621 6.500", "H 1.925 3.079 6.500", "H 1.925 0.771 6.500", "H 1.925 4.621 6.500", "H 1.925 6.929 6.500", "Si 0.177 2.586 46.601", "Si 3.782 2.265 35.870", "Si 1.968 2.787 40.351", "Si 0.054 5.089 35.896", "Si 3.562 6.149 51.914", "Si 5.222 1.011 42.719", "Si 6.892 2.528 52.227", "Si 1.234 5.495 49.870", "Si 0.532 6.769 38.531", "Si 7.414 2.028 38.225", "Si 2.135 0.528 42.471", "Si 7.648 2.681 35.967", "Si 1.035 5.633 41.309", "Si 4.875 1.760 39.806", "Si 5.565 3.366 44.715", "Si 3.322 1.233 48.821", "Si 3.211 3.492 46.707", "Si 3.588 7.570 38.010", "Si 0.654 2.492 49.526", "Si 0.760 7.583 45.197", "Si 3.961 5.340 35.943", "H 6.819 6.610 52.815", "H 3.142 5.327 53.054", "H 0.042 1.942 53.266", "H 2.922 2.355 52.011", "O 1.807 4.256 40.994", "O 3.630 0.902 42.907", "O 3.693 2.490 47.881", "O 3.697 7.689 52.402", "O 5.963 2.483 38.836", "O 7.405 2.079 50.753", "O 7.341 6.458 44.896", "O 5.580 4.763 43.894", "O 7.361 0.404 38.304", "O 3.516 2.643 39.888", "O 1.212 0.543 43.791", "O 2.082 7.198 38.421", "O 7.496 5.895 50.487", "O 1.323 6.080 48.367", "O 2.015 6.887 45.939", "O 6.767 3.418 45.792", "O 3.627 1.186 37.077", "O 0.258 6.149 39.990", "O 1.409 3.886 49.855", "O 2.456 6.091 50.737", "O 4.260 1.256 50.134", "O 0.161 1.038 46.144", "O 1.773 1.347 49.299", "O 3.419 5.029 47.173", "O 0.106 5.670 37.434", "O 1.650 3.222 46.357", "O 7.663 5.383 42.481", "O 4.461 0.262 39.309", "O 5.377 2.005 52.412", "O 2.099 6.760 41.785", "O 1.592 1.641 41.432", "O 5.844 7.239 42.902", "O 5.568 1.587 41.251", "O 5.809 2.067 43.785", "O 6.939 4.140 52.375", "O 3.506 7.542 48.014", "O 4.115 3.218 45.406", "O 4.997 5.633 51.344", "O 0.955 2.624 39.094", "O 4.197 6.286 37.255", "O 3.854 3.791 36.489", "O 7.491 2.657 48.172"], "doped": ["Si 2.569 6.384 47.370", "Si 4.030 1.431 51.737", "Si 6.600 5.961 43.535", "Si 6.561 5.600 51.780", "Si 5.790 1.997 34.678", "As 5.877 5.684 34.603", "Si 1.837 2.056 34.632", "Si 1.979 5.732 34.640", "Si 5.786 3.785 33.137", "Si 5.809 0.068 33.303", "Si 1.904 0.043 33.379", "Si 1.932 3.886 33.175", "Si 3.846 3.869 31.832", "Si 3.839 0.029 31.991", "Si 0.026 7.702 31.935", "Si 0.023 3.878 31.828", "Si 3.864 1.910 30.545", "Si 3.848 5.833 30.552", "Si 0.016 1.913 30.537", "Si 7.694 5.818 30.518", "Si 5.786 1.920 29.185", "Si 5.765 5.816 29.176", "Si 1.939 1.920 29.175", "Si 1.930 5.808 29.179", "Si 5.773 3.866 27.839", "Si 5.778 0.019 27.797", "Si 1.931 0.014 27.798", "Si 1.934 3.866 27.833", "Si 3.855 3.863 26.464", "Si 3.854 0.015 26.440", "Si 0.005 0.014 26.443", "Si 0.003 3.866 26.473", "Si 3.852 1.945 25.092", "Si 3.854 5.782 25.093", "Si 0.002 1.946 25.097", "Si 0.003 5.782 25.095", "Si 5.778 1.941 23.733", "Si 5.779 5.783 23.732", "Si 1.926 1.942 23.733", "Si 1.928 5.782 23.733", "Si 5.777 3.861 22.367", "Si 5.777 0.012 22.374", "Si 1.926 0.012 22.375", "Si 1.927 3.862 22.367", "Si 3.852 3.860 21.007", "Si 3.852 0.010 21.013", "Si 0.002 0.010 21.012", "Si 0.002 3.860 21.006", "Si 3.851 1.933 19.648", "Si 3.851 5.786 19.649", "Si 0.002 1.933 19.648", "Si 0.001 5.786 19.648", "Si 5.776 1.932 18.286", "Si 5.776 5.784 18.287", "Si 1.926 1.932 18.286", "Si 1.926 5.783 18.287", "Si 5.775 3.857 16.926", "Si 5.775 0.007 16.924", "Si 1.926 0.007 16.924", "Si 1.926 3.857 16.926", "Si 3.851 3.855 15.564", "Si 3.851 0.006 15.563", "Si 0.001 0.006 15.563", "Si 0.001 3.856 15.564", "Si 3.850 1.930 14.202", "Si 3.850 5.780 14.202", "Si 0.000 1.930 14.202", "Si 0.000 5.780 14.202", "Si 5.775 1.929 12.841", "Si 5.775 5.778 12.841", "Si 1.925 1.929 12.841", "Si 1.925 5.778 12.841", "Si 5.775 3.853 11.480", "Si 5.775 0.003 11.480", "Si 1.925 0.003 11.480", "Si 1.925 3.853 11.480", "Si 3.850 3.851 10.120", "Si 3.850 0.001 10.120", "Si 0.000 0.001 10.120", "Si 0.000 3.851 10.120", "Si 3.850 1.925 8.762", "Si 3.850 5.775 8.762", "Si 0.000 1.925 8.762", "Si 0.000 5.775 8.762", "Si 5.775 1.925 7.401", "Si 5.775 5.775 7.401", "Si 1.925 1.925 7.401", "Si 1.925 5.775 7.401", "H 5.775 0.771 6.467", "H 5.775 3.079 6.467", "H 5.775 6.929 6.467", "H 5.775 4.621 6.467", "H 1.925 3.079 6.467", "H 1.925 0.771 6.467", "H 1.925 4.621 6.467", "H 1.925 6.929 6.467", "Si 0.182 2.579 46.598", "Si 3.787 2.284 35.861", "Si 1.979 2.790 40.357", "Si 0.134 5.043 35.902", "Si 3.562 6.149 51.914", "Si 5.222 1.004 42.717", "Si 6.892 2.528 52.227", "Si 1.234 5.494 49.870", "Si 0.546 6.767 38.517", "Si 7.428 2.040 38.233", "Si 2.136 0.527 42.468", "Si 7.666 2.667 35.969", "Si 1.051 5.627 41.305", "Si 4.883 1.753 39.802", "Si 5.571 3.359 44.711", "Si 3.323 1.229 48.821", "Si 3.215 3.487 46.704", "Si 3.602 7.589 37.983", "Si 0.656 2.490 49.526", "Si 0.762 7.577 45.193", "Si 3.918 5.358 35.928", "H 6.819 6.610 52.815", "H 3.142 5.327 53.054", "H 0.042 1.942 53.266", "H 2.922 2.355 52.011", "O 1.836 4.251 41.021", "O 3.629 0.906 42.905", "O 3.696 2.485 47.879", "O 3.697 7.689 52.402", "O 5.971 2.485 38.839", "O 7.405 2.079 50.753", "O 7.345 6.451 44.890", "O 5.589 4.752 43.884", "O 7.395 0.418 38.345", "O 3.524 2.635 39.890", "O 1.211 0.538 43.787", "O 2.105 7.153 38.372", "O 7.496 5.895 50.487", "O 1.323 6.075 48.366", "O 2.018 6.882 45.936", "O 6.773 3.412 45.788", "O 3.615 1.235 37.098", "O 0.290 6.114 39.964", "O 1.409 3.884 49.858", "O 2.456 6.091 50.737", "O 4.262 1.253 50.134", "O 0.164 1.031 46.143", "O 1.775 1.346 49.301", "O 3.420 5.024 47.172", "O 0.064 5.709 37.396", "O 1.655 3.214 46.352", "O 7.666 5.389 42.468", "O 4.468 0.256 39.294", "O 5.377 2.005 52.412", "O 2.106 6.762 41.777", "O 1.591 1.634 41.424", "O 5.836 7.230 42.902", "O 5.573 1.572 41.247", "O 5.813 2.058 43.783", "O 6.939 4.140 52.375", "O 3.506 7.538 48.014", "O 4.121 3.215 45.403", "O 4.997 5.633 51.344", "O 0.962 2.659 39.100", "O 4.244 6.339 37.187", "O 3.908 3.820 36.481", "O 7.496 2.654 48.169"]}, "notes_on_the_results": {"warnings": ["In r²SCAN a site in the second atomic layer of Si is only 0.06 eV over the interface's lowest and gives a shift of −0.55 eV, so the shift hangs on which is taken.", "In r²SCAN a site in the third atomic layer of Si is only 0.09 eV over the interface's lowest and gives a shift of −0.46 eV, so the shift hangs on which is taken.", "The doped cell has a partly filled band. So its step includes the band bending in Si by any carriers that balance the dopant's charge, and isn't a change in the band offset."]}, "run_times": ["r²SCAN relaxation in our DFT code, 41 runs (163 to 326 atoms): 84 to 1,333 s each on 16 vCPUs (AMD EPYC).", "search of the dopant's sites with the learned potential PET-MAD (163 atoms): 690 s on 16 vCPUs (AMD EPYC).", "r²SCAN single point in our DFT code, 27 runs (2 to 326 atoms): 4 to 353 s each on 16 vCPUs (AMD EPYC).", "r²SCAN single point in our DFT code, 6 runs (163 to 326 atoms): 290 to 351 s each on 32 vCPUs (AMD EPYC).", "HSE06 single point in our DFT code, 3 runs (163 atoms): 118 to 352 s each on 32 vCPUs (AMD EPYC).", "run in our DFT code that needed a larger machine, 2 runs (163 atoms): 481 to 543 s each on 32 vCPUs (AMD EPYC).", "run in our DFT code that needed a larger machine (163 atoms): 899 s on 60 vCPUs (Intel Xeon).", "HSE06 single point in our DFT code, 2 runs (163 atoms): 619 to 1,253 s each on 60 vCPUs (Intel Xeon).", "HSE06 single point in our DFT code, 5 runs (163 atoms): 116 to 290 s each on 16 vCPUs (AMD EPYC).", "r²SCAN relaxation in our DFT code, 2 runs (326 atoms): 506 to 621 s each on 32 vCPUs (AMD EPYC).", "r²SCAN band edges of a bulk crystal in our DFT code, 2 runs (2 atoms): 4 to 5 s each on 16 vCPUs (AMD EPYC).", "HSE06 band edges of a bulk crystal in our DFT code (2 atoms): 6 s on 16 vCPUs (AMD EPYC)."]}